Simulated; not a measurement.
{"formula": "Sr8AuIn2", "space_group": "C2/m", "property": "plasma frequency and Fermi velocity", "method": {"name": "r²SCAN", "program": "The DFT code and BoltzTraP2 26.3.1", "known_error": "In our tests on 28 metals, its plasma frequencies missed the measured ones by 13% in the median and were mostly too high, most of all in the magnets Fe and FeSn, at 1.7 and 2.6 times the measured."}, "notes": ["BoltzTraP2 interpolated the bands from 384 irreducible k-points. The sums over the Fermi surface are at 300 K, without spin–orbit coupling. The plasma frequency is Drude's, unscreened. All electrons are taken to have one mean free path λ, which isn't calculated. Correlations that make electrons heavier are left out.", "These are the figures of the magnetic order that is given, and can change much with that order."], "caution": "The crystal's structure or ground state is in some doubt; see the notes after the results.", "structure": {"cell": {"a": 20.458, "b": 5.725, "c": 7.86, "beta": 107.88}, "sites": [["Sr", "4i", 0.0948, 0, 0.4316], ["Sr", "4i", 0.1578, 0, 0.9577], ["Sr", "4i", 0.2903, 0, 0.6948], ["Sr", "4i", 0.4722, 0, 0.2049], ["Au", "2a", 0, 0, 0], ["In", "4i", 0.318, 0, 0.2913]], "relaxed_in": "r²SCAN", "starting_structure": "a calculated one from the Alexandria database"}, "values": {"plasma_frequency_eV": 1.36, "rms_fermi_velocity_1e5_m_per_s": 2.13, "resistivity_times_mean_free_path_1e-16_ohm_m2": 61.5, "lowest_plasma_frequency_eV": 1.1, "highest_plasma_frequency_eV": 1.68, "resistivity_times_mean_free_path_along_best_axis_1e-16_ohm_m2": 43.5, "resistivity_times_mean_free_path_along_worst_axis_1e-16_ohm_m2": 90.7}, "ground_state": {"method": "r²SCAN", "program": "dft", "energy_above_hull_meV_per_atom": null, "magnetic_order": "antiferromagnetic"}, "notes_on_the_results": {"notes": ["The plasma frequency is 1.68 eV along b, 1.23 at 15° from a and 1.10 at 15° from the normal to the ab plane, with a root mean square of 1.36. On their own k-mesh, these sums have 0.62 states per eV and atom at the Fermi level.", "The resistivity times λ is 43.5 × 10⁻¹⁶ Ω m² along b, 67.7 at 19° from a and 90.7 at 19° from the normal to the ab plane, with a harmonic mean of 61.5.", "The remaining notes are on the crystal's structure and ground state.", "The spin density's absolute value adds up to 1.62 μB per formula unit, and the moments within atomic spheres, without their signs, to 0.21. Before it's relaxed, this state lies 3.7 meV per atom below the one without spin, and 3.7 on a finer k-mesh. Another pattern of the spins is too close in energy to rank, so the pattern is in doubt, and with it the bands near the Fermi level. DFT often gives a metal weak moments that the real one lacks, so this one's may not be real.", "A further run with spin–orbit coupling ended with markedly other moments than the ground state's, which may or may not be the coupling's doing.", "The energy above the hull has no value, since the competing phases weren't searched for spins that no one atom holds, which could lower them too. The crystal's state without spin lies at least 38 meV per atom above the hull, by our list of measured and predicted phases in the same method, and perhaps much more."]}, "run_times": {"this_property": ["r²SCAN single point with band energies, 2 runs (11 atoms, 240 k-points, spin-polarised): 7.0 min (bands at 58 k-points) and 14 min (bands at 152 k-points) on 4 vCPUs (Intel Xeon).", "r²SCAN single point with band energies, 3 runs (11 atoms, 240 k-points, spin-polarised): from 3.4 min (bands at 320 k-points) to 10 min (bands at 384 k-points) on 16 vCPUs (Intel Xeon), summing to 18 min.", "BoltzTraP2, band interpolation and Boltzmann transport, 3 runs (11 atoms, 16 bands): from 3 s (384 irreducible k-points) to 4 s (152 irreducible k-points) on 4 vCPUs, summing to 11 s.", "Together these used 6.1 vCPU-hours."]}}